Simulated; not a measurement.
{"formula": "Y3AgAl3", "space_group": "C2/m", "property": "magnetic ground state among collinear orders", "method": {"name": "r²SCAN", "program": "dft", "known_error": "On metals with no moment on V to Ni or in an f shell in our tests, it told rightly whether a magnet has a net moment or is an antiferromagnet in 4 of 7, gave moments to 7 of 18 that have no magnetic order, and made weak magnets' moments several times too large. Its competing phases and elements may have used one too. Put on one zero, their energies agreed within 0.13 meV per atom in nine of ten, but about one magnetic run in fifty ended in another state."}, "notes": ["The moments are spins alone, and a site's is that within a sphere whose radius is about 0.4 of its atom's shortest bond.", "A label such as Y2 counts that element's sites, in the structure's order.", "The polarisation is averaged over about 0.1 eV."], "caution": "Some of these results are doubtful; see the notes after them.", "values": {"magnetic_order": "ferromagnetic", "kind_of_order_is_decided_in_this_method": true, "net_moment_μB_per_formula_unit": 0.59, "magnetisation_T": 0.041, "site_moments_μB": {"Y2": 0.11, "Y3": 0.09}, "spin_polarisation_at_fermi_level_percent": 14, "list_of_orders": [{"order": "parallel spins", "energy_meV_per_magnetic_atom": 0}, {"order": "no moments", "energy_meV_per_magnetic_atom": 13.7}]}, "structure": {"cell": {"a": 10.969, "b": 4.471, "c": 14.449, "beta": 110.09}, "sites": [["Y", "4i", 0.03, 0, 0.3789], ["Y", "4i", 0.1027, 0, 0.9219], ["Y", "4i", 0.2413, 0, 0.2243], ["Ag", "4i", 0.2533, 0, 0.6021], ["Al", "4i", 0.3703, 0, 0.4575], ["Al", "4i", 0.3919, 0, 0.9245], ["Al", "4i", 0.4636, 0, 0.7673]], "relaxed_in": "r²SCAN", "starting_structure": "a calculated one from the Alexandria database"}, "ground_state": {"method": "r²SCAN", "program": "dft", "energy_above_hull_meV_per_atom": 20}, "notes_on_the_results": {"notes": ["By their coarse meshes of k-points, the list's energies can be several meV off.", "DFT often gives a metal weak moments that the real one lacks, so this one's may not be real.", "This is the lowest state found from seven collinear starts. The list's distances and energies, per magnetic atom, are from rougher runs with fewer k-points, on the structure relaxed from parallel spins. With the two compared states relaxed and with the full k-points, the best other state lies 9.4 meV per magnetic atom higher. The atoms that count as magnetic here are 2/3 of the Y."]}}